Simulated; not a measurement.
{"formula": "Cs3Li2UBr9", "space_group": "P-3m1", "property": "electric field gradients and quadrupole couplings", "method": {"name": "r²SCAN+U (U = 1 eV on uranium)", "program": "dft", "known_error": "In our tests on 74 crystals, none a known magnet or with a U, 83 quadrupole couplings lay typically 10% from the measured ones, but small ones can be far off, and in four salts with nearly degenerate d orbitals Fe's Mössbauer splittings were mostly 1.6 to 3 times too large."}, "notes": ["The gradients are for atoms at rest. Vzz is the tensor's principal value of largest size. A coupling is the size of eQVzz/h, for the isotope's tabulated quadrupole moment Q (Stone, IAEA, INDC(NDS)-0833, 2021). A site's number counts its element's sites in the structure's order.", "Spin–orbit coupling is left out, which can move the gradients at and beside U. In our tests it moved some heavy elements' by next to nothing, and Bi's in Bi₂Se₃ by over half.", "The gradients are those of the magnetic state, whose order, uneven filling of the orbitals or slight distortion can give a site a gradient or an asymmetry that the structure's symmetry forbids. Where it makes a site's atoms differ, the largest is given. An NQR line leaves out the hyperfine field of that order, which would split it.", "The remaining notes are on the crystal's structure and ground state.", "The ground state's moments on uranium are the spins alone, without the orbital moments that spin–orbit coupling brings. The real moments on uranium, and their order, may be quite different, or they may vanish.", "In our tests on UO₂, CeO₂ and CeF₃, the gap in r²SCAN+U was about 1 to 3 eV too narrow (against the measured gaps in Chen and Kaltsoyannis, J. Phys. Chem. C 126, 11426, 2022; Lukens et al., Chemical Science, 2023; and Itoh et al., Journal of Luminescence, 2009).", "With spin–orbit coupling a gap in r²SCAN+U is usually too narrow, so it needn't be nearer the real one than the gap without.", "r²SCAN+U can choose the wrong magnetic order, or give one to a crystal that really has none."], "caution": "The crystal's structure or ground state is in some doubt; see the notes after the results.", "values": {"sites": {"Cs1": {"Vzz_1e21_V_per_m2": 4.0, "asymmetry": 0.0, "isotope": "133Cs", "quadrupole_coupling_size_MHz": 0.332, "highest_NQR_line_MHz": 0.071}, "Cs2": {"Vzz_1e21_V_per_m2": -0.94, "asymmetry": 0.0, "isotope": "133Cs", "quadrupole_coupling_size_MHz": 0.078, "highest_NQR_line_MHz": 0.017}, "Li": {"Vzz_1e21_V_per_m2": 0.117, "asymmetry": 0.0, "isotope": "7Li", "quadrupole_coupling_size_MHz": 0.113, "highest_NQR_line_MHz": 0.057}, "U": {"Vzz_1e21_V_per_m2": null}, "Br1": {"Vzz_1e21_V_per_m2": 7.0, "asymmetry": 0.25, "Vzz_axis": "towards a neighbouring Li", "isotope": "79Br", "quadrupole_coupling_size_MHz": 52.2, "highest_NQR_line_MHz": 26.4}, "Br2": {"Vzz_1e21_V_per_m2": 8.65, "asymmetry": 0.01, "Vzz_axis": "towards a neighbouring U", "isotope": "79Br", "quadrupole_coupling_size_MHz": 64.6, "highest_NQR_line_MHz": 32.3}}}, "structure": {"cell": {"a": 7.866, "c": 9.86}, "sites": [["Cs", "1a", 0, 0, 0], ["Cs", "2d", "1/3", "2/3", 0.3034], ["Li", "2d", "1/3", "2/3", 0.8981], ["U", "1b", 0, 0, 0.5], ["Br", "3e", 0.5, 0, 0], ["Br", "6i", 0.1666, 0.8334, 0.6635]], "relaxed_in": "r²SCAN+U (U = 1 eV on uranium)", "starting_structure": "a calculated one from the Alexandria database"}, "ground_state": {"method": "r²SCAN+U", "program": "dft", "energy_above_hull_meV_per_atom": 16, "magnetic_order": "ferromagnetic", "kind_of_order_is_decided_in_this_method": false}, "notes_on_the_results": {"notes": ["In 10²¹ V/m², Vzz comes out as +7.8 (asymmetry 0.00) at U. That isn't given as a value, since the f shell may be partly filled, and this calculation can't be relied on for which of its orbitals are filled.", "By Löwdin's projections, Br1's p orbital along the axis of Vzz holds 1.88 electrons, and the two across it 1.88 each on average; Br2's p orbital along the axis of Vzz holds 1.71 electrons, and the two across it 1.81 each on average. These counts move charge from anions to cations, so they compare only between sites with like neighbours, and to about 0.03 electron. In our tests an imbalance of under 0.2 electron followed the gradient poorly.", "The remaining notes are on the crystal's structure and ground state.", "The magnetic order is undecided, since the lowest states are too close to rank with confidence. The spins lie 7.9 Å or more apart and hardly couple, so they would be paramagnetic at all but the lowest temperatures.", "The gap depends on the order: in r²SCAN+U and on the same k-points, another state, with opposed spins and no net moment, has a gap that is 0.09 eV wider.", "The electrons with a U may settle in several states, and this is the lowest that a search found in this cell."]}, "run_times": {"this_property": ["r²SCAN+U single point with electric field gradients (15 atoms, 144 k-points, spin-polarised): 36 s on 16 vCPUs (Intel Xeon).", "r²SCAN+U single point (15 atoms, 144 k-points, spin-polarised): 31 s on 16 vCPUs (Intel Xeon).", "Together these used 18 vCPU-minutes."]}}